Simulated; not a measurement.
{"formula": "Ir", "space_group": "Fm-3m", "property": "phonon spectrum", "method": {"name": "harmonic phonons by finite displacements in r²SCAN", "program": "The DFT code for the forces and phonopy 4.13 for the interpolation, with our own scripts for the force constants and sums", "known_error": "In our tests on crystals that r²SCAN makes metals without moments, the entropy at 298 K was typically 2% from the measured one and at worst 13% too low (13 crystals), the highest optical frequency at Γ, without any longitudinal shift, typically 4% and at worst 14% (14), and the zone's boundary wasn't tested."}, "notes": ["The force constants are from frozen waves at 11 distinct wavevectors, on a superlattice that is at least 13 Å across.", "The electrons are smeared by 0.15 eV, which weakens any anomaly that comes from the Fermi surface.", "The sums over the modes are given whether or not the crystal survives to each temperature, and leave out anharmonicity, thermal expansion and the electrons' part.", "The k-points can move a metal's low modes far: in our tests a denser mesh raised one by half in one metal, and made a large imaginary one real in another.", "An instability that the Fermi surface causes between the calculated wavevectors could be missed, as could a weak one to a uniform strain.", "The Debye temperature is that of a Debye spectrum with the same mean frequency, and can lie far from the usual one, which rests on the sound waves.", "The dispersion's lines are in the reciprocal axes of the conventional cell, and run from Γ up to the wave that doubles the primitive cell. A point with * is interpolated, which is least sure for the lowest branches, and can make a real mode imaginary.", "The values leave out spin–orbit coupling."], "caution": "The crystal's structure or ground state is in some doubt; see the notes after the results.", "values": {"has_imaginary_modes": false, "highest_frequency_cm-1": 197, "frequencies_at_zone_boundary_cm-1": {"L": [114, 114, 197], "X": [146, 146, 189]}, "dispersion_cm-1": {"(ζ, 0, 0)": {"ζ = 0": [0, 0, 0], "ζ = 1/4*": [69, 69, 106], "ζ = 1/2": [112, 112, 181], "ζ = 3/4*": [148, 148, 195], "ζ = 1": [146, 146, 189]}, "(ζ, ζ, 0)": {"ζ = 0": [0, 0, 0], "ζ = 1/4": [87, 100, 136], "ζ = 1/2": [125, 134, 186], "ζ = 3/4": [130, 150, 165], "ζ = 1": [146, 146, 189]}, "(ζ, ζ, ζ)": {"ζ = 0": [0, 0, 0], "ζ = 1/8*": [62, 62, 95], "ζ = 1/4*": [96, 96, 164], "ζ = 3/8*": [109, 109, 192], "ζ = 1/2": [114, 114, 197]}}, "density_of_states": {"bin_width_cm-1": 10, "percent_of_modes": [0, 0, 0, 0, 0, 0, 1, 1, 1, 2, 4, 7, 10, 15, 18, 10, 5, 10, 13, 2]}, "mean_frequency_cm-1": 145, "debye_temperature_of_the_mean_frequency_K": 279, "widest_gap_cm-1": 0, "zero_point_energy_meV_per_atom": 27.0, "vibrational_free_energy_meV_per_atom": {"50 K": 27, "100 K": 23, "200 K": 4, "298 K": -27, "600 K": -166, "1000 K": -410}, "vibrational_entropy_J_per_K_mol_atoms": {"50 K": 2.5, "100 K": 11.3, "200 K": 25.5, "298 K": 34.9, "600 K": 51.9, "1000 K": 64.6}, "isochoric_heat_capacity_J_per_K_mol_atoms": {"50 K": 7.3, "100 K": 17.5, "200 K": 22.7, "298 K": 23.9, "600 K": 24.7, "1000 K": 24.8}, "isochoric_specific_heat_at_298_K_J_per_g_K": 0.124, "mean_on_site_force_constant_N_per_m": {"Ir": 248}, "rms_displacement_along_one_axis_at_298_K_Å": {"Ir": 0.047}, "rms_displacement_along_one_axis_at_0_K_Å": {"Ir": 0.025}}, "measured": ["The measured heat capacity is 25.1 J/(K·mol of atoms), at 298.15 K, from a thermochemical table (quoted by the CRC Handbook of Chemistry and Physics, 2000).", "The measured standard entropy is 35.5 J/(K·mol of atoms), at 298.15 K, from a thermochemical table (quoted by the CRC Handbook of Chemistry and Physics, 2000).", "A measured heat capacity is at constant pressure, and so tends to lie above one at constant volume. It also includes any share of the spins and of the conduction electrons.", "A measured entropy includes any share of the spins and of the conduction electrons, and what expansion adds, which a value at a fixed volume leaves out.", "Measured: Debye temperature 420 K (calorimetric, fit of specific heat).", "Measured: Debye temperature 425 K (A1).", "Measured: Debye temperature 420 K (low-temperature value).", "Measured: heat capacity 25.6 J/(mol K) (293 K).", "Measured: heat capacity 25.2 J/(mol K) (273 to 373 K, mean over 0-100 C).", "Measured: heat capacity 26 J/(mol K) (273 to 373 K, mean over range).", "Measured: standard entropy 35 J/(mol K) (cubic).", "Measured: standard entropy 36.4 J/(mol K) (fcc, 298 K).", "Measured: standard entropy 8.5 cal/(mol K) (298 K)."], "structure": {"cell": {"a": 3.844}, "sites": [["Ir", "4a", 0, 0, 0]], "relaxed_in": "r²SCAN", "starting_structure": "a measured one from the Crystallography Open Database"}, "ground_state": {"method": "r²SCAN", "program": "dft", "energy_above_hull_meV_per_atom": 0, "magnetic_order": "none"}, "notes_on_the_results": {"notes": ["The zone's boundary is listed only where a wave doubles the cell. The softest mode there moves the atoms mostly across the wavevector.", "The spectrum has no gap wider than 6 cm⁻¹.", "The remaining notes are on the crystal's structure and ground state.", "Learned potentials relaxed some other structures of this formula and put them higher, and DFT didn't calculate them, so one may still be lower."]}, "run_times": {"this_property": ["r²SCAN single point, 3 runs (1 atom, 16,000 k-points): 3 to 5 s each on 4 vCPUs, summing to 12 s.", "r²SCAN single point, 10 runs: from 18 s (2 atoms, 8,000 k-points) to 2.2 min (8 atoms, 2,000 k-points) on 16 vCPUs, summing to 13 min.", "phonopy, phonon spectrum and thermal properties from given force constants (1 atom): 2 s on 4 vCPUs (AMD EPYC).", "phonopy, phonon density of states from given force constants (1 atom): 2 s on 4 vCPUs (AMD EPYC).", "phonopy, phonon dispersion from given force constants (1 atom): 2 s on 4 vCPUs (AMD EPYC).", "Together these used 3.5 vCPU-hours."]}}